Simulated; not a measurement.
{"formula": "SrCoSn3", "space_group": "I4mm", "property": "orbital make-up of the electronic states", "method": {"name": "r²SCAN, with Löwdin's projections of the states", "program": "our DFT code", "known_error": "In our tests on 61 crystals, our DFT code and VASP agreed within 0.05 eV on a centre and 1 point on a share nine times in ten, but another choice of orbitals often changes a share by 10 to 60% of itself, and typically moves a centre by 0.1 eV, or by 0.3 for an early metal's d and 0.7 for a metal's p."}, "notes": ["Our DFT code projects the states on free atoms' orbitals, made orthogonal by Löwdin's method, and our own script averages over energy, so counts and shares are approximate.", "A shell's centre is the mean energy of the middle 80% of its filled states, over all its element's atoms, and its marks are the means around their 10% and 90% points. Its count includes its share of the bonds, so a formally empty shell has one too.", "Energies are from the Fermi level, and states are counted down to −12 eV, or −17 for Sn 5s and Sn 5p. A shell may have gaps between its marks, so its centre is a mean and needn't be a level. Weight in a distant band can pull a mark far out, and the centre too.", "Densities of states are of both spins, and are converged to about 5%, except beside narrow peaks and in dips. Those at the Fermi level are averaged over about 0.1 eV, so beside a steep edge they take in its tail.", "The rest of the states lies in shells that aren't named, such as most elements' outer s, or in no orbital, as between the atoms. Most metals' empty p shells aren't projected on, so their neighbours' counts and shares take in part of that weight.", "The empty d shell of Sr is projected on for the shares, and not for the counts.", "The d shell of Sr is wide enough to take in part of the neighbours' states, so its weight at the Fermi level can be too high.", "These states are calculated without spin–orbit coupling, which would split Sn 5p.", "The remaining notes are on the crystal's structure and ground state.", "r²SCAN puts the magnetic metals Cr, Fe and Co too low in energy beside many of their compounds, so one that has been made can seem unstable, most of all where that element is among its competing phases. r²SCAN puts grey tin, the reference for Sn, about 0.1 eV per atom too far below white tin, the metal (against the real difference in Mehl et al., arXiv:2010.07168). So a metal's formation energy can be about 0.1 eV too high for each Sn atom, as our fit to measured intermetallics also finds, with a wide scatter. That changes its energy above the hull only where elemental Sn is a competing phase."], "values": {"filled_shells": {"Co 3d": {"electrons_per_atom": 8.1, "centre_eV": -1.33, "lower_mark_eV": -2.7, "upper_mark_eV": -0.5}, "Sn 5s": {"electrons_per_atom": 1.6, "centre_eV": -7.21, "lower_mark_eV": -9.8, "upper_mark_eV": -3.0}, "Sn 5p": {"electrons_per_atom": 2.9, "centre_eV": -2.77, "lower_mark_eV": -6.9, "upper_mark_eV": -0.7}}, "states_at_the_fermi_level_per_eV_per_atom": 0.43, "mean_states_per_eV_per_atom_in_ranges_from_the_fermi_level": {"−1.5 to 0 eV": 1.15, "−0.3 to 0 eV": 0.62, "0 to 0.3 eV": 0.39, "0 to 1.5 eV": 0.39}, "shares_at_the_fermi_level_percent": {"Co 3d": 40, "Sn 5p": 37, "Sr 4d": 10, "Sn 5s": 8, "the rest": 5}, "states_at_the_fermi_level_per_eV_per_atom_of_its_element": {"Sr 4d": 0.22, "Co 3d": 0.85, "Sn 5s": 0.058, "Sn 5p": 0.26}}, "structure": {"cell": {"a": 4.713, "c": 10.904}, "sites": [["Sr", "2a", 0, 0, 0], ["Co", "2a", 0, 0, 0.3359], ["Sn", "2a", 0, 0, 0.5595], ["Sn", "4b", 0, 0.5, 0.2504]], "relaxed_in": "r²SCAN", "starting_structure": "a calculated one, made by putting other elements into a structure from the Materials Project or the Crystallography Open Database and relaxing it with the learned potential PET-OMat"}, "ground_state": {"method": "r²SCAN", "program": "our DFT code", "energy_above_hull_meV_per_atom": 63, "magnetic_order": "none"}, "notes_on_the_results": {"notes": ["Within 1.5 eV of the Fermi level the density of states, per eV and atom and averaged over about 0.1 eV, is highest (2.51) at −1.20 eV. It stays above half of that from −1.53 to −1.02 eV, which reaches beyond those 1.5 eV. Within 1.5 eV of the Fermi level it is lowest (0.29) at +1.10 eV."]}, "run_times": {"this_property": ["Our DFT code, r²SCAN single point with density of states, 2 runs (5 atoms, 8×8×8 k-mesh, 15×15×15 k-mesh for the density of states): 65 to 70 s each on 4 vCPUs (AMD EPYC).", "Of these, the runs added for the analysis of the shells (methods run: r²SCAN) used 4.7 vCPU-minutes.", "Of these, the runs added for the analysis of the Fermi level (methods run: r²SCAN) used 4.3 vCPU-minutes.", "A calculation may also rest on runs that weren't added for it."]}}